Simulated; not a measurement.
{"formula": "Ag8SeCl6", "space_group": "R-3", "property": "spin–orbit splittings at the band edges", "method": {"name": "r²SCAN with spin–orbit coupling", "program": "dft", "known_error": "In our tests on 11 semiconductors with no atom heavier than tellurium, r²SCAN's split-off energies were typically 5% under the measured ones (in Carrier and Wei, arXiv:cond-mat/0403409), while its gaps are usually too narrow, and its spin splittings have had only one test against measurement (Sakano et al., arXiv:1205.3005)."}, "notes": ["The bands, and so the gap, were made self-consistent with spin–orbit coupling, with no atom moved.", "The crystal has an inversion, which with time reversal keeps every level twofold, so no band's spins are split.", "Coordinates of k are in the reciprocal axes of the conventional cell.", "The remaining notes are on the crystal's structure and ground state.", "r²SCAN puts Cu's and Ag's filled d levels too high, so such a compound's gap is typically 1 to 2 eV too narrow, and can close."], "values": {"r²SCAN_gap_without_the_coupling_eV": 0.69, "r²SCAN_gap_with_the_coupling_eV": 0.67, "valence_top_at": "zone-boundary point k = (0.5, 0, 0.5)", "conduction_bottom_at": "Γ", "valence_spin_splitting_meV": 0, "valence_spin_splitting_coefficient_α_eV_Å": 0, "conduction_spin_splitting_meV": 0, "conduction_spin_splitting_coefficient_α_eV_Å": 0}, "structure": {"cell": {"a": 10.911, "c": 9.5}, "sites": [["Ag", "6c", 0, 0, 0.3299], ["Ag", "18f", 0.0526, 0.235, 0.1426], ["Se", "3a", 0, 0, 0], ["Cl", "18f", 0.025, 0.2465, 0.6452]], "relaxed_in": "r²SCAN", "starting_structure": "a calculated one from the Alexandria database"}, "ground_state": {"method": "r²SCAN", "program": "dft", "energy_above_hull_meV_per_atom": 35, "magnetic_order": "none"}, "notes_on_the_results": {"notes": ["Without the coupling, neither edge is a threefold level that lies clear of the other bands, so no split-off energy is given."]}, "run_times": {"this_property": ["r²SCAN+SOC single point with band energies (15 atoms, 54 k-points, with a search for the band edges over many further k-points): 23 s on 16 vCPUs (Intel Xeon)."]}}